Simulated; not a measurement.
{"formula": "K2NpPuTe4", "space_group": "P2/m", "property": "magnetic ground state among collinear orders", "method": {"name": "r²SCAN+rVV10", "program": "dft", "known_error": "On compounds of Ce, Yb and the actinides in our tests, it told rightly whether a magnet has a net moment or is an antiferromagnet in 29 of 41, and gave moments to 30 of 43 that have no magnetic order."}, "notes": ["The moments are spins alone, and a site's is that within a sphere whose radius is about 0.4 of its atom's shortest bond.", "A label such as Te1 counts that element's sites, in the structure's order.", "A partly filled 5f shell has several states in r²SCAN, and a calculation can end in one that is up to 0.1 eV per atom above the lowest, with another gap and another ranking of the magnetic orders.", "The moments on neptunium and plutonium are the spins alone, without the orbital moment, which opposes the spin and is usually as large or larger. The real moments on neptunium and plutonium, and their order, may be quite different, or they may vanish. With five 5f electrons plutonium's real moment is about 1 μB at most, and with six it is zero, so a larger spin here doesn't mean a larger real moment.", "Spin–orbit coupling, which is left out, splits the 5f bands of neptunium and plutonium, and may change the band gap markedly."], "caution": "Some of these results are doubtful; see the notes after them.", "values": {"magnetic_order": "ferromagnetic", "kind_of_order_is_decided_in_this_method": false, "net_moment_μB_per_formula_unit": 9.0, "magnetisation_T": 0.35, "site_moments_μB": {"Np": 3.83, "Pu": 5.01, "Te1": -0.08, "Te2": -0.07}, "list_of_orders": [{"order": "spins opposed in none of the Np–Np pairs at 4.53 Å, none of the Np–Pu pairs at 4.54 Å and half of the Np–Np pairs at 8.35 Å", "energy_meV_per_magnetic_atom": -28}, {"order": "spins opposed in none of the Np–Np pairs at 4.53 Å, half of the Np–Pu pairs at 4.54 Å and all of the Np–Np pairs at 8.35 Å", "energy_meV_per_magnetic_atom": -5.3}, {"order": "parallel spins", "energy_meV_per_magnetic_atom": 0}, {"order": "Np opposed to Pu (spins opposed in none of the Np–Np pairs at 4.53 Å, all of the Np–Pu pairs at 4.54 Å and none of the Np–Np pairs at 8.35 Å)", "energy_meV_per_magnetic_atom": 3.1}, {"order": "spins opposed in all of the Np–Np pairs at 4.53 Å, half of the Np–Pu pairs at 4.54 Å and none of the Np–Np pairs at 8.35 Å", "energy_meV_per_magnetic_atom": 3.1}]}, "structure": {"cell": {"a": 7.861, "b": 4.53, "c": 8.352, "beta": 89.93}, "sites": [["K", "1a", 0, 0, 0], ["K", "1e", 0.5, 0.5, 0], ["Np", "1c", 0, 0, 0.5], ["Pu", "1h", 0.5, 0.5, 0.5], ["Te", "2m", 0.3336, 0, 0.7128], ["Te", "2n", 0.1666, 0.5, 0.2859]], "relaxed_in": "r²SCAN+rVV10", "starting_structure": "a calculated one from the Alexandria database"}, "ground_state": {"method": "r²SCAN+rVV10", "program": "dft", "energy_above_hull_meV_per_atom": 32}, "notes_on_the_results": {"notes": ["By their coarse meshes of k-points, the list's energies can be several meV off.", "The magnetic order is undecided, since the lowest states are too close to rank with confidence. One of them has opposed spins and no net moment, and the values are for another.", "This is the lowest state found from 12 collinear starts. The list's distances and energies, per Np or Pu atom, are from rougher runs with fewer k-points, on the structure relaxed from parallel spins. With the full k-points, and relaxed only where that promised a gain, the best other state lies within 0.1 meV per Np or Pu atom of it. The list leaves out further states, from +7.1 up.", "The rougher runs and the final ones disagree by far more than their k-points explain, so they probably reached different fillings of the orbitals. So the differences from parallel spins in the list aren't couplings of the spins, and the order is in doubt.", "Its bands and formation energy have no values with spin–orbit coupling, since the further runs for that didn't find the crystal's gap again, even without the coupling.", "The sizes of their spin moments in μB with the coupling, and in brackets without it, are: Np 3.70 (3.84), Pu 4.81 (4.99), net 8.74 (9.00) per formula unit.", "In r²SCAN+rVV10, a gap as narrow as this crystal's is often half the real one, or less."]}}